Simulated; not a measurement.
{"formula": "Sn5AsSe4", "space_group": "I4/m", "property": "Mössbauer parameters", "of": {"nucleus": "119Sn"}, "method": {"name": "r²SCAN+rVV10", "program": "dft", "known_error": "In our tests its isomer shifts missed 27 measured ones by 0.12 mm/s on average, and its splittings were typically a quarter off, and too large for tin(II)."}, "notes": ["The parameters are for atoms at rest. Velocities are for the γ ray of 23.87 keV. The splitting has the sign of eQVzz, for the excited level's tabulated quadrupole moment Q of −132 mb (Stone, IAEA, INDC(NDS)-0833, 2021). A site's number counts its element's sites in the structure's order.", "The isomer shift is against CaSnO₃ or SnO₂, from the density at the nucleus by a straight line that is fitted to the measured shifts of 27 sites. How well it ranks similar crystals hasn't been tested.", "Spin–orbit coupling is left out, which can move the gradients at and beside Sn. In our tests it moved some heavy elements' by next to nothing, and Bi's in Bi₂Se₃ by over half."], "structure": {"cell": {"a": 9.389, "c": 5.896}, "sites": [["Sn", "2a", 0, 0, 0], ["Sn", "8h", 0.2102, 0.4019, 0], ["As", "2b", 0, 0, 0.5], ["Se", "8h", 0.1016, 0.702, 0]], "relaxed_in": "r²SCAN+rVV10", "starting_structure": "a calculated one from the Alexandria database"}, "values": {"sites": {"Sn1": {"isomer_shift_mm_per_s": 3.22, "quadrupole_splitting_mm_per_s": 0.96, "Vzz_1e21_V_per_m2": -11.6, "asymmetry": 0, "Vzz_axis": "along c (towards a neighbouring As)"}, "Sn2": {"isomer_shift_mm_per_s": 3.44, "quadrupole_splitting_mm_per_s": 0.49, "Vzz_1e21_V_per_m2": -5.92, "asymmetry": 0.06, "Vzz_axis": "at right angles to c (along its bonds to As and Se)"}}, "mean_isomer_shift_mm_per_s": 3.39}, "ground_state": {"method": "r²SCAN+rVV10", "program": "dft", "energy_above_hull_meV_per_atom": 50, "magnetic_order": "none"}, "notes_on_the_results": {"notes": ["By Löwdin's projections, Sn1's valence shell holds 1.76 s and 1.89 p electrons, of which the p orbital along the axis of Vzz holds 0.70 electrons, and the two across it 0.59 each on average; Sn2's valence shell holds 1.82 s and 1.83 p electrons, of which the p orbital along the axis of Vzz holds 0.65 electrons, and the two across it 0.59 each on average. These counts move charge from anions to cations, so they compare only between sites with like neighbours, and to about 0.03 electron. In our tests an imbalance of under 0.2 electron followed the gradient poorly. In a few test crystals an s electron was worth about +3.6 mm/s of shift, and a p electron −0.4."]}, "run_times": {"this_property": ["r²SCAN+rVV10 single point with electric field gradients, 2 runs (10 atoms): 16 s (768 k-points) and 32 s (2,048 k-points) on 16 vCPUs (AMD EPYC).", "r²SCAN+rVV10 single point (10 atoms, 360 k-points): 13 s on 16 vCPUs (AMD EPYC).", "Together these used 16 vCPU-minutes."]}}